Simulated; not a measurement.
{"formula": "In6MoO12", "space_group": "R-3", "property": "point defect", "of": {"defect": "O vacancy", "site": ["O", "18f", 0.0172, 0.1768, 0.8814]}, "method": {"name": "r²SCAN supercell at one k-point, searched from several starting structures in PBEsol, corrected for its size, and set against HSE06's band edges", "program": "VASP 6.6.1, with our DFT code for the band edges and the permittivity, and pydefect 0.10.1 for the correction", "known_error": "Seven anion vacancies' levels were 0.6 eV from measured ones on average; formation energies were 0.5 eV off for Schottky and Frenkel pairs, nearly all in halides, and a like calculation of neutral oxygen vacancies was 0.8 eV off."}, "notes": ["In such a compound of Mo, HSE06's gap may be too wide as well as too narrow, and the levels' depths err with it. The edges' error also passes into the formation energies of charged states, and of those with a shallow or localised carrier.", "The remaining notes are on the crystal's structure and ground state.", "The gap in r²SCAN is typically 20 to 30% too narrow, by our tests."], "caution": "Some of these results are doubtful; see the notes after them.", "values": {"host_band_gap_eV": 3.67, "stable_charges": [2, 1, 0], "further_charges_may_be_stable": true, "transition_levels": [{"charges": "+2/+1", "above_valence_band_eV": null, "below_conduction_band_eV": null}, {"charges": "+1/0", "above_valence_band_eV": null, "below_conduction_band_eV": null}], "formation_energy_with_fermi_level_at_valence_band_top_eV": {"+2": -5.05, "+1": null, "0": null}, "formation_energy_with_fermi_level_in_mid_gap_eV": -1.38, "growth_for_these_energies": {"favours_the_defect": "most", "chemical_potentials_from_elements_at_0_K_eV": {"O": -2.17}, "in_equilibrium_with": ["the phases into which the crystal would decompose, in its place", "solid In₂O₃ from the Materials Project", "solid In₂Mo₃O₁₂ from the Materials Project", "solid MoO₂ from the Materials Project"]}, "opposite_growth": {"chemical_potentials_from_elements_at_0_K_eV": {"O": -1.1}, "in_equilibrium_with": ["the phases into which the crystal would decompose, in its place", "O₂ gas at 1000 K and 1 bar"], "adds_to_formation_energy_eV": 1.07}, "unpaired_electrons": {"+2": 0, "+1": 1}}, "structure": {"cell": {"a": 9.508, "c": 8.951}, "sites": [["In", "18f", 0.0336, 0.2497, 0.6445], ["Mo", "3a", 0, 0, 0], ["O", "18f", 0.0172, 0.1768, 0.8814], ["O", "18f", 0.0195, 0.2187, 0.3946]], "relaxed_in": "r²SCAN", "starting_structure": "a calculated one from the Alexandria database"}, "ground_state": {"method": "r²SCAN", "program": "our DFT code", "energy_above_hull_meV_per_atom": 32, "magnetic_order": "none"}, "notes_on_the_results": {"notes": ["Charges from +2 to 0 were calculated, in a supercell of 76 atoms whose images lie 9.5 Å apart. There, at one mean-value k-point, away from Γ, VASP relaxed seven defect structures with PBEsol, and then, with r²SCAN, the best at each charge that the defect held. A relaxation stops, often at its first step in the second functional, once it is predicted to gain under 4 meV more in the first or 8 meV in the second, and that gain is counted. One that runs out of steps may have up to 50 meV left. The size correction (after Kumagai and Oba) uses a static permittivity of 21 to 99 by axis. Of two sites it is on the one that is lowest at a charge of +2, by 0.40 eV in PBEsol. Its other charges were started only there, and on another site its levels may differ.", "Aligned by the mean electrostatic potential, HSE06's valence-band top lies 0.74 eV below r²SCAN's, and its conduction-band bottom 0.20 eV above r²SCAN's, whose gap is 2.73 eV with the supercell's settings. Unless it is said below, a deep level stays put while those edges move, so its depth changes by that edge's shift.", "It isn't known whether the defect can turn negative.", "At a charge of +2, its nearest Mo (at first 1.92 Å away) moves about 0.25 Å outwards, and its 2 nearest In (at first 2.21 to 2.29 Å away) move about 0.2 Å outwards. At a charge of +1 the defect has the localised electron. 70% of its orbital is on one Mo. The Mo's 5 bonds to O, of 1.76 to 1.93 Å, lengthen by between 0.00 and 0.10 Å.", "These energies put the crystal 32 meV per atom above its competing phases of other formulas, so it is taken as level with them, which narrows the chemical potentials' range or fixes them.", "The following capture's numbers are only for information, and aren't settled, since the energy of one of its two charges isn't. At a charge of +1 the defect can capture a hole from the valence-band top, which frees 3.01 eV. The atoms then move, by 2.4 amu^½ Å in mass-weighted distance, and give 0.91 eV to phonons, so the emission peaks at 2.10 eV. Of that relaxation, 0.35 eV is the correction for the cell's size, mostly for the ions' polarisation beyond it. The motion and its forces are only those within the cell. By the forces that set off that motion, the phonons' mean energy is 70 meV, and so the Huang–Rhys factor is 13. That makes the band 0.59 eV wide at half its height in the cold, and 0.63 eV at 300 K. The two states' parabolas cross 1.2 eV up, which is the classical barrier to capture without light. Any error in HSE06's gap passes into these energies.", "An electron traps itself beside it by 0.66 eV, and in the perfect crystal by 0.64 eV, so the defect hardly binds it, and the energy and levels at a charge of +1 aren't counted.", "These numbers aren't settled, and are only for information. With the Fermi level at the valence-band top, the formation energy came out at −2.04 eV at a charge of +1 and 1.62 eV or less at 0. A bound isn't a run's energy, but that of the next charge with a weakly bound carrier added. A localised carrier's energy is from an orbital of the distorted cell without it, and moves with its band edge from r²SCAN to HSE06. Counted from the valence-band top, the runs put the level (+2/+1) at 3.01 eV.", "O₂ is taken as no richer than at 1000 K and 1 bar, and all else is at 0 K. With the Fermi level less than 2.53 eV above the valence-band top its energy is below zero, so it would form until it had pushed the Fermi level back."]}, "run_times": {"this_property": ["Our DFT code, r²SCAN single point (19 atoms, 54 k-points): 9 s on 4 vCPUs (Intel Xeon 6975P-C).", "Our DFT code, HSE06 single point with band energies (19 atoms, 54 k-points, bands at 3 k-points): 57 s on 16 vCPUs (AMD EPYC).", "Our DFT code, r²SCAN single point with band energies (19 atoms, 100 k-points, bands at 4 k-points): 5 s on 16 vCPUs (Intel Xeon).", "Our DFT code, r²SCAN DFPT Γ-point phonons, permittivity and Born charges with their ground state (19 atoms, 81 k-points, further k-points of its own for the field's response): 62 s on 16 vCPUs (AMD EPYC).", "Our DFT code, r²SCAN DFPT Γ-point phonons with their ground state (19 atoms, 275 k-points): 84 s on 16 vCPUs (AMD EPYC).", "pydefect, finite-size charge corrections, 10 runs: 2 to 4 s each on 4 vCPUs, summing to 25 s.", "Its runs, timed or not, include those on the perfect crystal, and any on an element, but not those behind its hull of competing phases."]}}